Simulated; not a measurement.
{"formula": "Li4Ca3Si2N6", "space_group": "C2/m", "property": "quasiparticle band gap", "method": {"name": "G₀W₀ from r²SCAN, without phonons or spin–orbit coupling", "program": "dft", "known_error": "In our tests on 44 semiconductors without heavy atoms, none an oxide, G₀W₀ from r²SCAN missed the measured band gap by 0.15 eV on average, and was more often too wide."}, "notes": ["Excitons absorb light below this gap: by some tens of meV in a covalent semiconductor, by up to several tenths of an eV in an oxide, and by 1 to 4 eV where molecular ions or separate groups, such as NO₂⁻ or VO₄³⁻, hold them.", "The DFT code gives the quasiparticle levels, and our own scripts extrapolate them in plane waves and k-points and interpolate them onto a denser mesh of k-points.", "Coordinates of k are in the reciprocal axes of the conventional cell."], "caution": "Some of these results are doubtful; see the notes after them.", "values": {"band_gap_eV": 4.3, "gap_type": "indirect", "valence_top_at": "near k = (0.27, 1, 0.41)", "conduction_bottom_at": "zone-boundary point k = (0, 1, 0)", "least_direct_gap_eV": 4.39, "least_direct_gap_at": "zone-boundary point k = (0, 1, 0)", "numerical_error_eV": 0.07, "quasiparticle_weight_at_valence_top": 0.78, "quasiparticle_weight_at_conduction_bottom": 0.82, "gap_between_the_same_states_in_r²SCAN_eV": 2.77, "gap_between_the_same_states_with_bare_exchange_eV": 10.9}, "structure": {"cell": {"a": 5.775, "b": 9.679, "c": 5.958, "beta": 90.55}, "sites": [["Li", "8j", 0.1394, 0.3244, 0.8744], ["Ca", "2a", 0, 0, 0], ["Ca", "4h", 0, 0.1855, 0.5], ["Si", "4i", 0.3818, 0, 0.6693], ["N", "4i", 0.3071, 0, 0.3676], ["N", "8j", 0.2146, 0.3506, 0.2093]], "relaxed_in": "r²SCAN", "starting_structure": "a calculated one from the Materials Project"}, "ground_state": {"method": "r²SCAN", "program": "dft", "energy_above_hull_meV_per_atom": 0, "band_gap_eV": 2.77, "magnetic_order": "none"}, "notes_on_the_results": {"notes": ["Those differ slightly, which adds to the error of any difference between the runs, and can by itself fail a check.", "On 48 k-points, with the screening and the empty bands cut off at 100 eV, G₀W₀'s gap is an unconverged 3.96 eV. Extrapolating the mesh, from 24 and 48 points, changes that by 0.00 eV. Extrapolating the basis, by runs with harder PAW files and cutoffs of up to 260 eV on a coarser mesh, and by a remainder that is fitted to higher cutoffs in small cells, changes it by +0.34 eV. An edge lies between the mesh's points, where the correction is interpolated. The numerical error is about ±0.07 eV, mostly from the basis."]}, "run_times": {"this_property": ["G₀W₀@r²SCAN quasiparticle energies with their ground state, 2 runs (15 atoms, 418 bands, 100 eV screening cutoff): 5 s (4 k-points) and 16 s (24 k-points) on 4 vCPUs (AMD EPYC).", "G₀W₀@r²SCAN quasiparticle energies with their ground state (15 atoms, 48 k-points, 418 bands, 100 eV screening cutoff): 19 s on 16 vCPUs (Intel Xeon).", "G₀W₀@r²SCAN quasiparticle energies with their ground state, 2 runs (15 atoms, 4 k-points): 30 s (447 bands, 105 eV screening cutoff) and 75 s (841 bands, 165 eV screening cutoff) on 4 vCPUs (AMD EPYC).", "G₀W₀@r²SCAN quasiparticle energies with their ground state (15 atoms, 4 k-points, 1,625 bands, 260 eV screening cutoff): 3.5 min on 16 vCPUs (Intel Xeon).", "r²SCAN single point with band energies (15 atoms, 60 k-points, bands at 21 k-points): 6 s on 4 vCPUs (AMD EPYC).", "Together these used 70 vCPU-minutes."]}}